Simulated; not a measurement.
{"step": "MoH2* + H* → MoH* + H2*", "face": "β-Mo₂N(001)", "about": "Part of a network of reactions for the thermal atomic layer deposition of Mo2N on itself. The slab was cut from the crystal at rev-vdW-DF2's lattice (a = 4.244, c = 7.987 Å), and is 10.3 Å thick, with its lowest 67% of atoms held and Mo and N outermost. In rev-vdW-DF2 it had the lowest surface energy of 12 endings with the film's own formula, of 8 low-index faces that aren't polar, each in its smallest cell. In rev-vdW-DF2's tests of this slab with Cl, CO and an adatom, a finer k-mesh than the energies' moved an energy of adsorption by up to 0.03 eV (1.3%), a wider cell (where the site was the same) by 0.01 eV (0.4%), and more held layers by 0.01 eV (0.6%), where the percentages are of those energies' mean size. In rev-vdW-DF2 3.5% of the bulk crystal's phonon modes are imaginary, down to 125i cm⁻¹, so it may distort, though this slab didn't. By that functional's static energies this ending would take up more N wherever the film is stable, so a lone fragment here binds to a face that would probably be partly covered. Vibrations are taken on a rigid slab, so by the reduced mass the stretch of a bond to one of its N, other than H's, can be a quarter or more too low. The film is taken to be this form of the crystal, though it may grow in another, or be amorphous.", "method": "Plane-wave PAW DFT in our DFT code. rev-vdW-DF2 made the structures and vibrations, from starts that learned potentials proposed, and r²SCAN+rVV10, optB88-vdW and RPBE are single points on those structures. optB88-vdW is close kin to rev-vdW-DF2, so their agreement shows little, and RPBE has no dispersion, so it binds large fragments too weakly. A star marks what is adsorbed. Each fragment is alone in its cell on a clean face, where a film that grows is crowded and rough. Energies are electronic, with no zero-point energy unless they say so. The slab is Mo72N36, with its lowest 72 atoms held, in a cell of 1.08 nm² by 27.5 Å, with a dipole correction. Its k-mesh is 2×2 shifted for structures and 3×3 shifted for energies, which are extrapolated from a Gaussian smearing of 0.2 eV. Each energy had a search for lower electronic states. rev-vdW-DF2's also tested for a magnet, and the other methods have spin only where it found one. Wavenumbers are with the slab held still, so by the reduced mass the stretch of a bond to one of its atoms is too low, by up to about half where that atom is much the lighter. Reactants and products are each at their lowest found, and apart, from runs that aren't among those timed here. For a metal complex that any cycle doses, a whole silane, H2, O2, O3 and N2O, that is only among the forms in which it lands from the gas. Atoms count as bonded within 1.22 times the sum of their covalent radii plus 0.1 Å, and hollows of different stacking aren't told apart.", "search": "The learned potential PET-MAD began 18 scans and 40 guesses with the bonds half made, and refined the lowest, which it also tried at 24 other places. Another learned potential climbed from 32 copies of the lowest tops. DFT tried 4 of the lowest paths, and a lower one may exist. Moves between sites and conformers are taken to be faster than the step. One calculator jumped between all these structures, which is the likely cause of any warning on its trajectory's energy.", "known_errors": ["Against 15 barriers of small molecules on Ru, Rh, Ir and NiAl, derived from measurements (three are those of functionals that match molecular beams, one of them RPBE), the mean absolute error was 0.41 eV (46% of the mean size) in rev-vdW-DF2, 0.50 (55%) in r²SCAN+rVV10, 0.35 (39%) in optB88-vdW and 0.16 (18%) in RPBE. On average rev-vdW-DF2 put the 7 from the gas 0.56 eV (77%) too low, the 5 splittings on the surface 0.29 eV (31%) too low and the 3 recombinations 0.28 eV (22%) too high. In rev-vdW-DF2, 29 differences between them of over 0.2 eV (0.87 on average) were 58% off, and 86% had the right sign. So rev-vdW-DF2 missed our pass mark (0.2 eV and 25%, with differences under 50% off and 85% right in sign). RPBE met it. Trends between faces are barely tested. No measured case had a halogen, a precursor or a large ligand, or was on Mo or a silicide.", "In all 26 whole reactions that were checked against tabulated enthalpies (of metal halides, carbonyls and RuO₄), all four methods put the way from the gaseous precursor to the film too far uphill, by a mean 1.6 to 1.9 eV a molecule (47% to 57% of the mean size). Their spread doesn't show this error, and how it's shared among the steps is unknown.", "A random 162 steps were searched again on PET-MAD alone, about three times as hard and from another seed. In rev-vdW-DF2 its top was over 0.1 eV lower (about 14% of a typical barrier) in 24, and that much higher in 11. Only 10 of the lower ones were converged saddles that lead to the products, and those were at most 0.5 eV lower.", "As a test of the program alone, VASP made r²SCAN+rVV10 single points on the same structures for 1099 steps of smaller fragments without spin. Its barriers differed from our DFT code's by a mean 0.004 eV (0.6% of their mean size), and by at most 0.03."], "outcome": "The top is a saddle that was converged on DFT's forces, with a negative curvature along its mode. DFT relaxations from its two sides gave the structures before and after it. Those could stop at 0.05 eV/Å, so either may be a shelf and no true minimum.", "top_above_the_reactants_eV": {"rev-vdW-DF2": 0.97, "r²SCAN+rVV10": 0.96, "optB88-vdW": 1.0, "RPBE": 0.97, "range": "0.04 eV, 4% of their mean size (0.04 eV without RPBE)"}, "reaction_energy_eV": {"rev-vdW-DF2": 0.85, "r²SCAN+rVV10": 0.91, "optB88-vdW": 0.84, "RPBE": 0.85, "range": "0.07 eV, 8% of their mean size (0.07 eV without RPBE)", "signs": "agree"}, "rates": {"about": "By transition-state theory, at kT/h over the highest in free energy of the top and the two sides, with no tunnelling, diffusion or count of equivalent paths. Where two fragments meet, a constant is per site, and is to be multiplied by both coverages. The adsorbate's atoms vibrate harmonically on a rigid slab, with imaginary modes and those under 50 cm⁻¹ raised to that, which understates the entropy of what is loosely bound.", "°C": [200, 300, 400], "forward": {"rev-vdW-DF2_zero_point_change_to_the_top_eV": -0.03, "rev-vdW-DF2_prefactor_over_the_top_at_300_°C_per_s": "1.8e+13", "log10_rate_constant_per_s": {"rev-vdW-DF2": [3.1, 5.0, 6.2], "r²SCAN+rVV10": [2.8, 4.8, 6.1], "optB88-vdW": [2.8, 4.7, 6.0], "RPBE": [3.2, 5.0, 6.3], "range": [0.4, 0.3, 0.3], "range_without_RPBE": [0.3, 0.3, 0.2]}}, "backward": {"rev-vdW-DF2_zero_point_change_to_the_top_eV": -0.11, "rev-vdW-DF2_prefactor_over_the_top_at_300_°C_per_s": "7.5e+12", "log10_rate_constant_per_s": {"rev-vdW-DF2": [12.7, 12.8, 12.8], "r²SCAN+rVV10": [13.0, 13.1, 13.1], "optB88-vdW": [12.2, 12.4, 12.5], "RPBE": [12.7, 12.8, 12.8], "range": [0.8, 0.7, 0.6], "range_without_RPBE": [0.8, 0.7, 0.6]}}}, "in_rev-vdW-DF2": {"apart": {"MoH2*": "Mo to 4 Mo; H to 1 Mo (×2)", "H*": "H to 4 Mo", "MoH*": "Mo to 5 Mo; H to 1 Mo", "H2*": "H to 1 Mo (×2)"}, "along_the_path": {"before": {"eV_against_the_top_on_the_structures_mesh": -0.58, "parting_Mo1–H2_Å": 2.07, "forming_H2–H4_Å": 2.86, "bonded": "Mo to 5 Mo; H to 1 Mo (×2); H to 4 Mo"}, "top": {"eV_against_the_top_on_the_structures_mesh": 0.0, "parting_Mo1–H2_Å": 2.38, "forming_H2–H4_Å": 1.1, "bonded": "Mo to 5 Mo; H to 1 Mo (×3)"}, "after": {"eV_against_the_top_on_the_structures_mesh": -0.01, "parting_Mo1–H2_Å": 2.46, "forming_H2–H4_Å": 0.93, "bonded": "Mo to 5 Mo; H to 1 Mo (×3)"}}, "at_the_top": {"bonds_to_the_slab_Å": {"Mo1–Mo(s)": [2.32, 2.56, 2.65, 2.89, 3.4], "H2–Mo(s)": [1.79], "H3–Mo(s)": [1.86], "H4–Mo(s)": [1.8]}, "own_bonds_Å": {"Mo1–H3": 1.94}, "bader_charge_e": -0.47, "bader_charges_e": {"Mo1": 0.27, "H2": -0.17, "H3": -0.41, "H4": -0.17}, "work_function_eV": {"clean": 4.15, "with_it": 3.99}, "d_band_centre_of_the_bonded_atoms_when_clean_eV": -0.33, "largest_move_of_a_slab_atom_Å": 0.15, "wavenumbers_cm-1": "662i 107 126 193 324 399 546 729 992 1381 1590 1701", "structure_Å": "Mo1 0.00 0.00 1.30; H2 -1.70 -1.63 1.59; H3 -1.61 1.02 1.66; H4 -2.54 -2.29 1.33; Mo(s) -0.21 -0.19 -2.09; Mo(s) 1.27 1.25 -0.20; Mo(s) -1.76 -1.74 -0.20; Mo(s) 1.22 -1.79 -0.23; Mo(s) -1.68 1.22 -0.19"}}, "run_times": ["a search for a fragment's poses with the learned potential PET-MAD (111 atoms): 203 s on 16 vCPUs (AMD EPYC).", "a search for a step's saddles with the learned potential PET-MAD (112 atoms): 1,897 s on 16 vCPUs (AMD EPYC).", "rev-vdW-DF2 search for a saddle and its ends in our DFT code, with the learned potential PET-MAD choosing the steps, 2 runs (112 atoms): 573 to 3,597 s each on 16 vCPUs (AMD EPYC).", "rev-vdW-DF2 relaxation of a slab in our DFT code (108 atoms): 56 s on 16 vCPUs (AMD EPYC).", "rev-vdW-DF2 single point on a slab in our DFT code, with a search for lower electronic states, 3 runs (108 to 112 atoms): 31 to 1,487 s each on 16 vCPUs (AMD EPYC, Intel Xeon).", "r²SCAN+rVV10 single point on a slab in our DFT code, with a search for lower electronic states, 2 runs (108 to 112 atoms): 227 to 714 s each on 16 vCPUs (AMD EPYC, Intel Xeon).", "optB88-vdW single point on a slab in our DFT code, with a search for lower electronic states, 2 runs (108 to 112 atoms): 77 to 95 s each on 16 vCPUs (AMD EPYC, Intel Xeon).", "RPBE single point on a slab in our DFT code, with a search for lower electronic states, 2 runs (108 to 112 atoms): 109 to 122 s each on 16 vCPUs (Intel Xeon).", "searches for saddles and their ends with a learned potential, and not DFT (112 atoms): 32 s on one shared H100.", "rev-vdW-DF2 force constants of an adsorbate by finite differences in our DFT code (112 atoms): 804 s on 16 vCPUs (AMD EPYC)."]}